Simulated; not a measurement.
{"formula": "Hf2Pt2InBi", "space_group": "I-42d", "property": "spin–orbit splittings at the band edges", "method": {"name": "r²SCAN with spin–orbit coupling", "program": "dft", "known_error": "In our tests on 11 semiconductors with no atom heavier than tellurium, r²SCAN's split-off energies were typically 5% under the measured ones (in Carrier and Wei, arXiv:cond-mat/0403409), while its gaps are usually too narrow, and its spin splittings have had only one test against measurement (Sakano et al., arXiv:1205.3005)."}, "notes": ["The bands, and so the gap, were made self-consistent with spin–orbit coupling, with no atom moved.", "Coordinates of k are in the reciprocal axes of the conventional cell.", "The remaining notes are on the crystal's structure and ground state.", "In an intermetallic compound, boride, carbide or silicide of a transition metal, the gap in r²SCAN can be too wide as well as too narrow.", "With spin–orbit coupling a gap in r²SCAN is usually too narrow, so it needn't be nearer the real one than the gap without."], "values": {"r²SCAN_gap_without_the_coupling_eV": 0.9, "r²SCAN_gap_with_the_coupling_eV": 0.8, "valence_top_at": "near k = (0.02, 0.02, 0.04)", "conduction_bottom_at": "near k = (0.03, 0.02, 0.01)", "valence_spin_splitting_meV": 15, "valence_spin_splitting_coefficient_α_eV_Å": 0.12, "conduction_spin_splitting_meV": 34, "conduction_spin_splitting_coefficient_α_eV_Å": 0.46}, "structure": {"cell": {"a": 6.408, "c": 12.845}, "sites": [["Hf", "8c", 0, 0, 0.2445], ["Pt", "8d", 0.2455, 0.25, 0.125], ["In", "4a", 0, 0, 0], ["Bi", "4b", 0, 0, 0.5]], "relaxed_in": "r²SCAN", "starting_structure": "a calculated one from the Open Quantum Materials Database"}, "ground_state": {"method": "r²SCAN", "program": "dft", "energy_above_hull_meV_per_atom": 0, "magnetic_order": "none"}, "notes_on_the_results": {"notes": ["Without the coupling, the valence edge at Γ has three levels within 16 meV. With it, the second pair of levels there lies 8.7 meV lower than the first, and the third 456 meV lower. The closest fit to one threefold level has a split-off energy of 452 meV. That doesn't count as a value, since without the coupling another level lies 737 meV lower, and the coupling here may be strong enough to mingle the two.", "Without the coupling, the conduction edge isn't a threefold level that lies clear of the other bands, so it gets no split-off energy.", "Spins at the valence edge: the band's two branches lie 15 meV apart. The edge lies 0.035 Å⁻¹ from Γ, where time reversal makes them meet, and 1.3 meV higher than the band there. Near Γ they part by 2αk, with a linear coefficient α of 0.12 eV Å across [0 0 1] and next to nothing along it. The two branches carry next to no spin.", "Spins at the conduction edge: the band's two branches lie 34 meV apart. The edge lies 0.037 Å⁻¹ from Γ, where time reversal makes them meet, and 8.5 meV lower than the band there. Near Γ they part by 2αk, with a linear coefficient α of 0.46 eV Å across [0 0 1] and next to nothing along it. The spins turn the opposite way to k as k goes round the point, in Dresselhaus's pattern. Their component along any one axis makes up at most 50% of their squared length, with each direction of k weighted by its splitting squared. Rashba's pattern makes up 0% of the spins' squared length, with the same weights."]}, "run_times": {"this_property": ["r²SCAN+SOC single point with band energies (12 atoms, 75 k-points, with a search for the band edges over many further k-points): 73 s on 16 vCPUs (AMD EPYC)."]}}